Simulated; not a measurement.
{"formula": "Zr5Si3S", "space_group": "P6_3/mcm", "property": "optical response and colour of a metal", "method": {"name": "r²SCAN", "program": "dft", "known_error": "In our tests on 21 metals, its reflectance near 633 nm missed the measured one by 4 percentage points in the median, but by 19 to 28 in copper, TiN and AuAl₂, and in an earlier test by 38 in VN."}, "notes": ["The spectrum is that of independent particles, without local fields or spin–orbit coupling. The free electrons' damping isn't calculated, but taken as 0.1 eV. The transitions between bands are smeared by 0.1 eV, and their lifetimes, which would smooth peaks and dips, are left out.", "A reflectance is a flat surface's at normal incidence, and the colour is that of its mirror reflection in daylight. They and ε are means over polarisations. The film is free-standing and has that mean ε, and the sunlight is AM1.5G. The sphere is far smaller than the wavelength, and a value for a range is a mean over photon energy.", "The lowest plasmon is taken as the first energy at which ε₁ rises through zero with an ε₂ under 2, or under 5 if that zero is sharp. The strongest peak of energy loss can lie far higher. Over 8 eV ε₁ often grazes zero, so the plasmon can be many eV wide, and another zero could have counted. Its energy hasn't been tested against measurement."], "values": {"unscreened_plasma_energy_of_free_electrons_eV": 2.64, "least_unscreened_plasma_energy_over_polarisations_eV": 2.31, "polarisation_of_plasmon_and_onset": "along c", "lowest_plasmon_eV": 18.12, "interband_onset_eV": null, "reflectance_percent": {"450 nm": 47, "550 nm": 49, "633 nm": 49, "650 nm": 49}, "permittivity_at_633_nm": {"ε1": 6.9, "ε2": 19}, "interband_ε2": {"0.5 eV": 52, "0.75 eV": 47, "1 eV": 31, "1.25 eV": 26, "1.5 eV": 21, "2 eV": 20, "3 eV": 15, "5 eV": 12}, "colour_CIELAB": {"L*": 75, "a*": 1, "b*": 3, "C*": 3}, "sunlight_absorbed_by_an_opaque_piece_percent": 48, "daylight_through_a_10_nm_film_percent": 24, "width_of_hyperbolic_range_eV": 0.0, "absorption_of_a_small_sphere_in_water_um2_per_um3": {"400 to 700 nm": 13, "700 to 1350 nm": 5.4}, "mean_interband_ε2_from_800_to_2500_nm": 35}, "structure": {"cell": {"a": 8.084, "c": 5.807}, "sites": [["Zr", "4d", "1/3", "2/3", 0], ["Zr", "6g", 0.2621, 0, 0.25], ["Si", "6g", 0.6009, 0, 0.25], ["S", "2b", 0, 0, 0]], "relaxed_in": "r²SCAN", "starting_structure": "a guess, made by putting other elements into another crystal's structure, and relaxing or resizing it with learned potentials"}, "ground_state": {"method": "r²SCAN", "program": "dft", "energy_above_hull_meV_per_atom": 32, "magnetic_order": "none"}, "notes_on_the_results": {"notes": ["The free electrons' plasma energy is 2.64 eV (2.3 across c and 3.2 along c). The plasmon is given for light polarised along c, where the crystal conducts best. That polarisation's ε₁ first rises through zero at 0.39 eV, but with an ε₂ of 56 that is too damped to count as a plasmon. The lowest zero that is sharp, or has little loss, is the plasmon at 18.12 eV.", "For light polarised along c, the ε₂ of the transitions between bands is already over 1 at 0.3 eV, the lowest energy that is looked at, so no onset is given. A clear window, in which it stays under 1 just above the plasmon, is looked for only where the plasmon lies under 5 eV.", "The absorption of a small sphere of it in water has no strong, clear peak between 0.5 and 5 eV, but rises to 41 μm² per μm³ by 5 eV. The sphere's plasmon needs ε₁ near −3.5 and a small ε₂.", "From 4.26 eV to 5.16 eV, ε₁ is negative for one polarisation and positive for another, and that is the widest of several such stretches. But to count as hyperbolic it has to be larger in size than ε₂ in both, and no such range is 0.05 eV wide. Within that stretch it comes nearest at 4.83 eV, where ε is 1.7 + 13i across c and −1.8 + 14i along c."]}, "run_times": {"this_property": ["r²SCAN single point with independent-particle optics (18 atoms, 216 k-points, 226 bands, k·p interpolation between the k-points): 2.6 min on 4 vCPUs (AMD EPYC)."]}}